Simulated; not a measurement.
{"material": "amorphous Si₇₁N₂₃C₆ at 2.488 g/cm³", "family": "covalent amorphous films", "design": {"base": "Si", "second": "N", "second_percent": 23, "third": "C", "third_percent": 6, "fourth": null, "fourth_percent": 0, "packing": 97}, "nominal_atomic_percent": {"C": 6.0, "N": 23.0, "Si": 71.0}, "method": "One cell of this glass, which learned potentials quenched from the melt and DFT then relaxed. One cell's values scatter about the glass's. Springs hindered gas molecules from forming while it was hot, and where there is Si they also hinder any O from bonding to C or H. The density is an input. So fast a quench leaves far more dangling bonds than a real film has, and the composition may really crystallise or unmix. VASP then calculated the cells in r²SCAN+rVV10 at one k-point, without spin. A cell counts as relaxed if no force is over 0.15 eV/Å. A learned potential proposes how the ions follow a strain or a field, and directions in which it slides are pinned. That can leave one cell's modulus a fifth too high. The moduli are Voigt's averages, an upper bound. Neighbours are counted within 0.4 Å of the sum of their covalent radii but not across four-membered rings, and their means are over the atoms other than hydrogen. The mean bond length averages each kind of bond's median, and leaves out bonds to hydrogen. The formation energy is from the elements' crystals and molecules, whose runs had their own cutoff and k-meshes, with no correction. The electrons' responses are plain r²SCAN's. The spectrum is of independent electrons on a finer mesh, with the empty bands raised by HSE06's shift. The index is at 633 nm, from ε∞ in a finite field, with that spectrum's dispersion. A defect's absorption can pull a cell's index below √ε∞.", "check_against_measurements": {"summary": "Against measurements on deposited films, at their measured densities, this method's mean error, and its root-mean-square error in a change, were: Young's modulus 15% high and 31% (9 cases, and 4 with no value); index 31% high and 76% (10 cases, and 7 with no value); dielectric constant κ 4% low and 23% (13 cases, and 1 with no value). Over amorphous materials of all sorts, they were 1% high and 2% for 50 bond lengths, and 1% high and 13% for 53 coordination numbers. The index did no better than predicting no change. No formation energy or thermal conductivity was compared.", "properties": {"Young's modulus": {"bar": "missed, with an error in a change of 31%, against a bar of 22% and 143% for predicting no change", "least_change_taken_as_resolved": "37%"}, "dielectric constant κ": {"bar": "missed, with an error in a change of 23%, against a bar of 15% and 40% for predicting no change", "least_change_taken_as_resolved": "27%"}, "mean bond length": {"bar": "missed, with an error in a change of 2.7% among films, against a bar of 2% and 22% for predicting no change", "least_change_taken_as_resolved": "4%"}, "mean coordination number": {"bar": "missed, with an error in a change of 13% (15% among films), against a bar of 10% and 69% for predicting no change", "least_change_taken_as_resolved": "17%"}}, "failed": {"refractive index": "an error in a change of 76%, against a bar of 3.5% and 18% for predicting no change"}}, "atoms_in_the_cell": {"C": 6, "N": 22, "Si": 69}, "density_g_per_cm3": 2.488, "youngs_modulus_gpa": 145.328, "mean_coordination": 3.773, "mean_bond_length_angstrom": 2.101, "formation_energy_ev_per_atom": -0.174, "pressure_gpa": -2.197, "static_dielectric_constant": 15.295, "refractive_index": 3.494, "bulk_modulus_gpa": 91.66, "shear_modulus_gpa": 58.802, "electronic_dielectric_constant": 11.232, "hse06_gap_between_levels_at_gamma_ev": 0.841, "failures": [], "structure_from_the_learned_potential": {"cubic_cell_side_angstrom": 11.566, "positions_angstrom": {"C": [[7.284, 1.866, 6.017], [2.802, 9.672, 1.199], [2.499, 0.946, 4.048], [2.611, 11.231, 1.049], [4.066, 4.292, 2.802], [0.63, 8.192, 2.447]], "N": [[9.007, 7.561, 2.498], [1.9, 5.45, 1.827], [6.509, 6.289, 2.139], [10.117, 1.223, 5.971], [3.97, 7.257, 2.895], [6.106, 3.176, 3.811], [2.173, 10.201, 5.984], [1.458, 3.716, 3.941], [4.635, 0.482, 5.904], [3.739, 3.209, 5.493], [1.142, 2.489, 6.416], [6.184, 3.702, 0.893], [2.303, 2.463, 1.56], [11.063, 5.758, 3.221], [10.553, 3.873, 5.188], [4.356, 5.804, 0.433], [4.885, 1.356, 2.079], [4.093, 9.862, 4.052], [6.45, 8.2, 3.763], [6.481, 11.192, 3.88], [1.561, 8.542, 3.554], [5.471, 5.689, 4.945]], "Si": [[0.799, 0.2, 3.61], [9.962, 8.347, 8.418], [7.493, 9.515, 10.479], [7.171, 5.839, 10.057], [1.234, 7.274, 10.567], [3.183, 8.827, 2.968], [5.369, 3.052, 2.262], [6.338, 0.35, 5.505], [10.919, 6.298, 7.809], [0.707, 0.062, 1.296], [5.814, 9.634, 4.41], [3.583, 6.056, 8.662], [10.512, 3.101, 1.842], [9.236, 4.633, 0.623], [10.234, 9.632, 4.857], [6.432, 5.539, 6.472], [1.566, 7.284, 8.142], [7.546, 3.585, 9.245], [10.21, 0.393, 4.454], [6.35, 3.101, 7.202], [9.077, 11.211, 10.948], [0.804, 2.302, 0.656], [8.715, 1.1, 7.015], [8.779, 6.239, 6.439], [6.631, 2.564, 11.191], [10.638, 10.099, 0.73], [4.277, 2.035, 6.71], [1.96, 9.627, 7.659], [8.833, 7.547, 10.321], [1.202, 3.554, 10.271], [5.526, 6.766, 3.563], [1.11, 8.904, 0.716], [10.441, 0.602, 9.251], [0.476, 6.406, 1.996], [3.735, 10.078, 9.344], [5.753, 6.824, 8.361], [10.957, 2.686, 6.386], [7.647, 2.808, 4.435], [9.346, 5.812, 2.722], [4.549, 1.991, 10.161], [10.3, 8.768, 2.663], [3.258, 3.759, 9.24], [3.172, 1.071, 2.22], [7.304, 7.874, 2.254], [7.856, 0.967, 0.911], [11.475, 10.127, 8.757], [5.909, 9.276, 8.648], [6.116, 0.048, 2.185], [2.191, 2.118, 7.804], [3.368, 11.158, 5.064], [6.067, 5.438, 0.634], [6.803, 9.88, 6.584], [3.544, 6.798, 10.844], [2.329, 3.891, 2.492], [3.062, 0.312, 10.771], [6.178, 9.513, 0.852], [0.982, 9.728, 4.731], [11.397, 4.149, 3.744], [9.003, 1.649, 2.823], [10.719, 6.394, 11.425], [1.142, 1.178, 9.709], [9.745, 2.838, 8.567], [10.879, 4.704, 9.588], [8.985, 4.653, 4.804], [8.78, 8.6, 6.388], [3.577, 5.872, 1.94], [4.029, 8.992, 11.471], [4.8, 4.13, 4.472], [2.18, 2.597, 5.002]]}}, "structure_relaxed_by_dft": {"cubic_cell_side_angstrom": 11.566, "positions_angstrom": {"C": [[7.262, 1.872, 6.046], [2.813, 9.653, 1.2], [2.497, 0.934, 4.072], [2.637, 11.245, 1.044], [4.083, 4.307, 2.819], [0.616, 8.214, 2.418]], "N": [[9.021, 7.596, 2.456], [1.91, 5.465, 1.852], [6.53, 6.317, 2.111], [10.08, 1.229, 5.966], [3.997, 7.256, 2.905], [6.121, 3.193, 3.837], [2.182, 10.163, 5.973], [1.454, 3.731, 3.975], [4.652, 0.473, 5.9], [3.742, 3.217, 5.487], [1.11, 2.461, 6.432], [6.2, 3.707, 0.899], [2.298, 2.474, 1.607], [11.085, 5.8, 3.269], [10.545, 3.92, 5.238], [4.361, 5.773, 0.443], [4.882, 1.38, 2.114], [4.118, 9.846, 4.072], [6.486, 8.214, 3.766], [6.49, 11.213, 3.84], [1.57, 8.501, 3.548], [5.524, 5.702, 4.948]], "Si": [[0.825, 0.176, 3.608], [10.077, 8.496, 8.532], [7.436, 9.455, 10.487], [7.168, 5.838, 10.031], [1.223, 7.279, 10.594], [3.196, 8.82, 2.962], [5.377, 3.072, 2.277], [6.315, 0.382, 5.446], [10.9, 6.344, 7.906], [0.729, 0.065, 1.285], [5.847, 9.66, 4.389], [3.52, 5.938, 8.705], [10.478, 3.126, 1.92], [9.193, 4.624, 0.676], [10.234, 9.669, 4.817], [6.439, 5.559, 6.503], [1.554, 7.271, 8.163], [7.545, 3.602, 9.238], [10.241, 0.434, 4.416], [6.318, 3.131, 7.236], [8.966, 11.188, 10.907], [0.745, 2.289, 0.785], [8.617, 0.882, 6.859], [8.799, 6.307, 6.52], [6.602, 2.56, 11.177], [10.637, 10.145, 0.646], [4.287, 2.039, 6.721], [1.932, 9.637, 7.65], [8.844, 7.541, 10.309], [1.14, 3.215, 10.267], [5.558, 6.773, 3.562], [1.106, 8.932, 0.695], [9.753, 0.625, 8.914], [0.482, 6.407, 2.008], [3.743, 10.07, 9.347], [5.672, 6.781, 8.354], [10.918, 2.71, 6.423], [7.665, 2.849, 4.462], [9.375, 5.858, 2.759], [4.79, 1.779, 9.854], [10.312, 8.812, 2.603], [3.261, 3.605, 9.373], [3.17, 1.076, 2.248], [7.309, 7.899, 2.227], [7.834, 0.983, 0.885], [11.501, 10.545, 8.691], [5.886, 9.238, 8.616], [6.099, 0.078, 2.142], [2.221, 2.049, 7.765], [3.376, 11.149, 5.071], [6.08, 5.439, 0.62], [6.909, 9.919, 6.597], [3.525, 6.742, 10.86], [2.343, 3.903, 2.532], [3.195, 0.324, 10.8], [6.137, 9.523, 0.848], [0.992, 9.696, 4.713], [11.389, 4.166, 3.78], [8.965, 1.656, 2.834], [10.726, 6.377, 11.432], [1.285, 0.855, 9.554], [9.796, 2.996, 8.634], [11.015, 4.711, 9.676], [8.986, 4.726, 4.853], [8.894, 8.663, 6.455], [3.594, 5.869, 1.961], [4.011, 8.941, 11.46], [4.805, 4.147, 4.49], [2.175, 2.593, 5.024]]}}, "run_times": ["melt and quenches on learned NEPs in LAMMPS, and an anneal on PET-MAD-S 1.6, 6 runs (97 to 103 atoms): 2,375 to 4,471 s each on 4 vCPUs (AMD EPYC, Intel Xeon).", "r²SCAN+rVV10 relaxation in VASP, 6 runs (97 to 103 atoms): 594 to 1,537 s each on 16 vCPUs (AMD EPYC, Intel Xeon).", "r²SCAN response to a field in VASP, 4 runs (97 to 103 atoms): 884 to 2,926 s each on 16 vCPUs (AMD EPYC, Intel Xeon).", "r²SCAN+rVV10 force constants in VASP, 4 runs (97 to 103 atoms): 679 to 870 s each on 16 vCPUs (AMD EPYC, Intel Xeon).", "r²SCAN+rVV10 elastic constants in VASP, 6 runs (97 to 103 atoms): 878 to 1,336 s each on 16 vCPUs (AMD EPYC, Intel Xeon).", "HSE06 levels in VASP, 4 runs (97 to 103 atoms): 110 to 133 s each on 16 vCPUs (AMD EPYC, Intel Xeon).", "r²SCAN optical spectrum in VASP, 4 runs (97 to 103 atoms): 498 to 613 s each on 16 vCPUs (AMD EPYC)."]}